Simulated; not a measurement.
{"film": "amorphous TeO₂", "guest": "Zn", "method": "Plane-wave PAW DFT in our DFT code, at Γ, in fixed periodic cells with one added atom of the guest. Many starts were proposed by a learned potential, and r²SCAN found every structure here, with a cutoff of 330 eV, coarse grids and a held total spin. Energies are single points at those structures, with a free spin and the program's search for lower electronic states, in r²SCAN, r²SCAN+rVV10 and PBEsol at 570 eV, and in HSE06 and DD-PBE0 at 510 eV. (The cutoffs are smooth, and the program's warnings quote their upper ends, 10% higher.) Another method may prefer another site, spin or path than r²SCAN's. DD-PBE0 is PBE0 with 1/ε∞ of exact exchange, here 0.22. A full shell with a wide gap was tested for a magnetic state only in r²SCAN. There is no spin–orbit coupling, and no thermal or zero-point term. A cell's highest filled and lowest empty Kohn–Sham levels are given where they lie at the guest, shifted for its images, which can put them outside the gap.", "cells": "The film is modelled by 6 periodic cells, with no surface, which were chosen from 8 for a low energy and a wide gap. First the learned potential PET-MAD-S 1.6 quenched them from the melt at a median rate of about 50 K/ps, with springs to keep hot anions from pairing. r²SCAN, in an earlier build of our DFT code, then aged each by keeping whichever of over 100 local disturbances lowered it, and r²SCAN+rVV10 relaxed it to zero stress. This record uses 2 of them.", "check_against_measurements": "We found no measured energy of solution or charge level to check these against. Ten ions' bonds in silica, two silicate glasses and As₂Se₃ were a mean of 3.7% from those in X-ray absorption, and mostly too long, which missed our mark of 3%. The measured ions have compensating charges nearby, which these lack, and six are in a glass of another composition.", "known_errors": "Cells scatter by a median 0.14 eV, and in 10 trials another seed's first search moved the stablest energy by a mean of 0.15 eV (each about 6% of a typical one), and at worst by 0.65 eV. In cells four times as large, 9 energies at charge +1 moved by a mean of 0.02 eV (about 1%), 16 at +2 by 0.10 eV (2%), and 10 at higher charges by 0.25 eV (5%), and at worst by 0.53 eV. About a tenth of charged sites have a potential that is centred away from the guest, and can be further off. VASP's r²SCAN, at the same structures, differed from 21 energies of solution by a mean of 0.04 eV (1.5%). A search twice as hard found a site over 0.1 eV lower for 16 of 81 charges, and ended that much higher for 3. Real films have rarer and deeper sites, and other defects, than a few small cells do, and their density may differ.", "film_alone": {"atoms_in_a_cell": {"O": 68, "Te": 34}, "density_g_per_cm3": 5.61, "r²SCAN_permittivity_at_Γ_as_a_median_of_three_cells": {"static": 24.56, "optical": 4.49}, "gap_at_Γ_eV": {"r²SCAN": 3.12, "r²SCAN+rVV10": 3.09, "PBEsol": 2.74, "HSE06": 3.91, "DD-PBE0": 4.42}}, "definitions": "An energy of solution is that of moving one atom from its own crystal (hcp Zn, relaxed in each semilocal method on a dense mesh), or from the vacuum, to the lowest site found in a cell. Any electrons go to or from the middle of that method's gap. A real contact sets another Fermi level, and each eV higher adds the charge × 1 eV, so a negative energy needn't mean that the metal dissolves. A charge is the whole cell's, and needn't be the guest's oxidation state. Its images are corrected by Kumagai and Oba's scheme. Charges from 0 to +2 were tried. A learned potential relaxed over 100 starts in a cell, in its voids and its bonds, and at each charge r²SCAN relaxed the lowest few and some others. In cell 1 r²SCAN also started from low sites found there for Ru, Mo and Rh. In cell 2 r²SCAN also started from low sites found there for W, Ni and Ir. The guest replaces no atom, so a slow reaction with the film could end lower. A charge has values only if r²SCAN leaves no loose electron, hole or spin in the film in at least half of the cells, though the film's own bonds may take up or give a pair of electrons. A level under 0 or over the gap lies in a band. Two of the film's atoms count as bonded up to 0.33 Å over their covalent radii's sum, unless both are Si, Ge, B or P and they share two or more N, O or C neighbours. A bond is listed as broken or made only if their distance also changes by over 0.5 Å, and a metal's contacts with metals, Si or Ge aren't listed.", "stablest_charge_at_mid-gap": {"r²SCAN": "+2", "r²SCAN+rVV10": "+2", "PBEsol": "+2", "HSE06": "+2", "DD-PBE0": "+2"}, "its_mean_energy_of_solution_eV": {"from_its_crystal": {"r²SCAN+rVV10": -1.54, "PBEsol": -1.27}, "from_the_free_atom": {"r²SCAN": -2.9, "r²SCAN+rVV10": -3.23, "PBEsol": -2.85, "HSE06": -2.8, "DD-PBE0": -2.74}}, "mean_charge_levels_over_the_valence_edge_eV": {"r²SCAN": {"+2/0": 1.93}, "r²SCAN+rVV10": {"+2/0": 1.91}, "PBEsol": {"+2/0": 1.67}, "HSE06": {"+2/0": 2.47}, "DD-PBE0": {"+2/0": 2.7}}, "methods_agree_on": {"the_stablest_charge": true, "the_sign_from_its_crystal": true, "the_sign_from_the_free_atom": true}, "by_charge": {"0": {"mean_from_its_crystal_eV": {"r²SCAN": -0.7, "r²SCAN+rVV10": -0.82, "PBEsol": -0.67}, "mean_from_the_free_atom_eV": {"r²SCAN": -2.17, "r²SCAN+rVV10": -2.5, "PBEsol": -2.25, "HSE06": -1.76, "DD-PBE0": -1.75}, "r²SCAN_lowest_sites": {"cell 1": {"from_its_crystal_eV": -0.78, "film's_bonds_changed": {"broken": {"Te–O": 9}, "made": {"Te–O": 7}}, "neighbours_Å": "O 1.91, O 1.91, O 1.99, O 2.00", "guest's_Bader_charge_e": 1.34, "cell's_moment_μB": 0}, "cell 2": {"from_its_crystal_eV": -0.62, "film's_bonds_changed": {"broken": {"Te–O": 9}, "made": {"Te–O": 4}}, "neighbours_Å": "O 1.93, O 1.94, O 2.14, O 2.15, O 2.29", "guest's_Bader_charge_e": 1.37, "cell's_moment_μB": 0, "atoms_within_3.6_Å_of_the_guest_xyz": "O -0.81 1.73 0.23; O 1.01 -1.62 -0.35; O -1.44 -1.21 -1.02; O 1.49 0.24 1.52; O 0.17 0.90 -2.10; Te 0.61 -2.18 -2.09; Te -1.28 2.51 -1.45; O -2.07 -1.97 1.59; Te -0.12 -2.50 2.25; O -3.34 0.11 0.71; O 2.05 2.62 -1.28; O -2.58 1.33 -2.08; Te 1.92 1.08 -2.83"}}}, "+2": {"mean_from_its_crystal_eV": {"r²SCAN+rVV10": -1.54, "PBEsol": -1.27}, "mean_from_the_free_atom_eV": {"r²SCAN": -2.9, "r²SCAN+rVV10": -3.23, "PBEsol": -2.85, "HSE06": -2.8, "DD-PBE0": -2.74}, "r²SCAN_lowest_sites": {"cell 1": {"charge_correction_in_that_eV": 0.13, "film's_bonds_changed": {"broken": {"Te–O": 4}, "made": {"Te–O": 2}}, "neighbours_Å": "O 1.93, O 1.94, O 1.97, O 2.00", "guest's_Bader_charge_e": 1.35, "cell's_moment_μB": 0, "atoms_within_3.6_Å_of_the_guest_xyz": "O -0.75 -1.30 1.22; O 0.45 -1.08 -1.55; O 1.52 0.62 1.09; O -0.39 1.96 0.01; Te 1.13 2.35 1.57; Te 2.95 -0.35 -1.28; Te 0.41 -2.14 2.42; Te -3.06 -1.16 -0.17; Te -0.35 -2.80 -1.83; O -0.38 2.14 2.73"}, "cell 2": {"from_its_crystal_eV": -1.5, "charge_correction_in_that_eV": 0.12, "film's_bonds_changed": {"broken": {"Te–O": 9}, "made": {"Te–O": 5}}, "neighbours_Å": "O 1.89, O 1.96, O 1.98, O 2.11", "guest's_Bader_charge_e": 1.37, "cell's_moment_μB": 0, "atoms_within_3.6_Å_of_the_guest_xyz": "O -0.39 1.85 0.01; O 1.38 -1.29 -0.49; O -1.18 -1.13 -1.12; O 0.08 -0.82 1.95; O 0.52 1.14 -2.41; O -3.04 0.28 0.46; Te 1.09 -1.99 -2.20; Te -0.46 -2.83 1.41; O 2.72 0.34 1.70; Te -0.79 2.66 -1.71; O -2.18 -2.04 1.31; O 0.53 1.62 2.85; Te 1.51 -0.12 3.05; Te -2.98 -1.60 -0.88; O -2.16 1.54 -2.34"}}}}, "charges_with_no_value": {"+1": "In r²SCAN much of the spin lies in the film, away from the guest, in most or all of the cells."}, "run_times": ["the guest's starting places, by geometry alone, 2 runs: 6 to 7 s each on 4 vCPUs (AMD EPYC 9755).", "relaxations with a learned potential, and not DFT, 12 runs (103 atoms): 3 to 14 s each on one shared H100.", "relaxations at each charge, in r²SCAN at the searches' cutoff, in our DFT code, 2 runs (103 atoms): 43 to 54 s each on one H100.", "relaxations at each charge, in r²SCAN at the searches' cutoff, in our DFT code, 4 runs (103 atoms): 334 to 517 s each on 4 vCPUs (AMD EPYC 9755).", "single points in r²SCAN, then r²SCAN+rVV10, then PBEsol, with the search for lower states, in our DFT code, 6 runs (102 to 103 atoms): 82 to 115 s each on 8 vCPUs (AMD EPYC, AMD EPYC 9755).", "single points in HSE06, then DD-PBE0, with the search for lower states, in our DFT code, 2 runs (102 atoms): 13 to 18 s each on one H200.", "relaxations of the film with the guest taken out, in r²SCAN at the searches' cutoff, in our DFT code, 2 runs (102 atoms): 339 to 354 s each on 4 vCPUs (AMD EPYC 9755).", "single points in r²SCAN, with the search for lower states, in our DFT code, 2 runs (102 atoms): 109 to 154 s each on 8 vCPUs (AMD EPYC 9755).", "single points in HSE06, then DD-PBE0, with the search for lower states, in our DFT code, 4 runs (103 atoms): 15 to 20 s each on one H100.", "the free atom in r²SCAN, in our DFT code (1 atoms): 19 s on 8 vCPUs (AMD EPYC).", "the free atom in r²SCAN+rVV10, in our DFT code (1 atoms): 18 s on 8 vCPUs (AMD EPYC).", "the free atom in PBEsol, in our DFT code (1 atoms): 8 s on 8 vCPUs (AMD EPYC).", "the free atom in HSE06, in our DFT code (1 atoms): 29 s on 8 vCPUs (AMD EPYC).", "the free atom in DD-PBE0, in our DFT code (1 atoms): 127 s on 8 vCPUs (Intel Xeon).", "the guest's own crystal, relaxed in r²SCAN, in our DFT code (2 atoms): 11 s on 8 vCPUs (AMD EPYC).", "the guest's own crystal, relaxed in r²SCAN+rVV10, in our DFT code (2 atoms): 12 s on 8 vCPUs (AMD EPYC).", "the guest's own crystal, relaxed in PBEsol, in our DFT code (2 atoms): 8 s on 8 vCPUs (AMD EPYC)."]}